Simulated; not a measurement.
{"formula": "Rb2PuF5", "space_group": "Pnma", "property": "orbital make-up of the electronic states", "method": {"name": "r²SCAN+U (U = 1 eV on Pu), with Löwdin's projections of the states", "program": "dft", "known_error": "We haven't tested it with a U on an f shell, and without a U another choice of orbitals often changes a share by 10 to 60% of itself, and typically moves a centre by 0.1 eV, or by 0.3 for an early metal's d and 0.7 for a metal's p."}, "notes": ["The DFT code projects the states on free atoms' orbitals, made orthogonal by Löwdin's method, and our own script averages over energy, so counts and shares are approximate.", "A shell's centre is the mean energy of the middle 80% of its filled states, over all its element's atoms, and its marks are the means around their 10% and 90% points. Its count includes its share of the bonds, so a formally empty shell has one too.", "What a shell has below the lowest energy that is counted, as in the 2s bands of N, O and F, is left out, so its count can be short.", "Energies are from the valence-band top, and states are counted down to −12 eV, or −17 for Rb 4p. A shell may have gaps between its marks, so its centre is a mean and needn't be a level. Weight in a distant band can pull a mark far out, and the centre too.", "The U lowers the filled states of the shell that it acts on and raises the empty ones, so these figures depend on its size.", "In reality the 5f states of Pu are much changed by spin–orbit coupling and by correlation, which are left out, so their figures are only a rough guide.", "The shares of the highest filled and the lowest empty state are means over any states that are degenerate with them. Those within 0.3 eV can differ, since a flatter band nearby can outweigh that state.", "The rest of the states lies in shells that aren't named, such as most elements' outer s, or in no orbital, as between the atoms. Most metals' empty p shells aren't projected on, so their neighbours' counts and shares take in part of that weight.", "The d shell of Pu is wide enough to take in part of the neighbours' states, so its weight in the filled states can be too high.", "These states are calculated without spin–orbit coupling, which would split Rb 4p.", "The remaining notes are on the crystal's structure and ground state.", "With spin–orbit coupling a gap in r²SCAN+U is usually too narrow, so it needn't be nearer the real one than the gap without.", "r²SCAN+U can choose the wrong magnetic order, or give one to a crystal that really has none."], "caution": "The crystal's structure or ground state is in some doubt; see the notes after the results.", "structure": {"cell": {"a": 11.288, "b": 7.788, "c": 6.839}, "sites": [["Rb", "8d", 0.1691, 0.0034, 0.0394], ["Pu", "4c", 0.0013, 0.25, 0.5538], ["F", "4c", 0.0128, 0.25, 0.8923], ["F", "4c", 0.1716, 0.25, 0.3721], ["F", "4c", 0.3083, 0.25, 0.8446], ["F", "8d", 0.0746, 0.5297, 0.6499]], "relaxed_in": "r²SCAN+U (U = 1 eV on Pu)", "starting_structure": "a calculated one from the Alexandria database"}, "values": {"filled_shells": {"Rb 4p": {"electrons_per_atom": 6.0, "centre_eV": -10.76, "lower_mark_eV": -11.0, "upper_mark_eV": -10.5}, "Pu 6d": {"electrons_per_atom": 0.9, "centre_eV": -5.71, "lower_mark_eV": -7.6, "upper_mark_eV": -4.8}, "Pu 5f": {"electrons_per_atom": 5.2, "centre_eV": -0.46, "lower_mark_eV": -2.8, "upper_mark_eV": 0.0}, "F 2p": {"electrons_per_atom": 5.6, "centre_eV": -4.94, "lower_mark_eV": -6.0, "upper_mark_eV": -4.2}}, "shares_within_0.3_eV_of_the_valence_band_top_percent": {"Pu 5f": 96, "F 2p": 3, "the rest": 1}, "shares_within_0.3_eV_of_the_conduction_band_bottom_percent": {"Pu 5f": 93, "F 2p": 4, "Pu 6d": 1, "the rest": 2}, "shares_of_the_highest_filled_state_percent": {"Pu 5f": 96, "F 2p": 3, "the rest": 1}, "shares_of_the_lowest_empty_state_percent": {"Pu 5f": 95, "F 2p": 3, "Pu 6d": 1, "the rest": 1}}, "ground_state": {"method": "r²SCAN+U", "program": "dft", "energy_above_hull_meV_per_atom": 0, "magnetic_order": "antiferromagnetic"}, "notes_on_the_results": {"notes": ["The highest energy at which Rb 4p holds most of the states is −10.38 eV, and the next band begins 4.00 eV above that.", "The remaining notes are on the crystal's structure and ground state.", "The ground state's moments on plutonium are the spins alone, without the orbital moments that spin–orbit coupling brings. The real moments on plutonium, and their order, may be quite different, or they may vanish.", "The electrons with a U may settle in several states, and this is the lowest that a search found in this cell.", "The ground state's band edges weren't searched for again with spin–orbit coupling, so its gap with that may be too wide."]}, "run_times": {"this_property": ["r²SCAN+U single point with density of states (32 atoms, 48 k-points, 280-point k-mesh for the density of states, spin-polarised): 9.3 min on 16 vCPUs (Intel Xeon)."]}}